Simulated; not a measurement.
{"property": "core-level binding energies and their shifts (XPS)", "surface": "Mo(110), with half a layer of O in threefold hollows (2×1)", "species": "TaCl5 (tantalum pentachloride), after a reaction on the surface. It is split into Cl4Ta (bonded to the surface's Mo and O) and Cl (bonded to the surface's Mo). Within the adsorbate 1 Ta–Cl bond opened.", "structure_from": "r²SCAN+rVV10 in our DFT code relaxed it, after a search with a learned potential. That search was for the whole adsorbate and met this product on the way, so other products may lie lower, and the barrier to it wasn't calculated. In that functional it lies at -3.44 eV from the clean slab and the free adsorbate.", "series": ["Core levels of the products of the adsorption of compounds of Ta on Mo(110), with half a layer of O in threefold hollows (2×1), changing the ligands", "Core levels of the products of the adsorption of the compounds MCl5 on Mo(110), with half a layer of O in threefold hollows (2×1), changing the central atom M", "Core levels of the products of the adsorption of TaCl5 on metals with adsorbed O, changing the metal, with its usual cover of O", "Core levels of the products of the adsorption of TaCl5 on the metals, nitrides and oxides that meet in selective deposition, changing the surface"], "slab": "The slab was cut from the bulk crystal, with 4 atomic layers. The lowest 2 are held at the bulk's places. Here its cell has 64 Mo, 8 O, Ta and 5 Cl in all, on 1.12 nm², which makes 0.89 of the added species per nm². The pattern of O is borrowed from W(110).", "definition": "A binding energy is the energy that takes one electron out of that atom's core shell, with the other electrons relaxed and the nuclei held, as in the main line of an X-ray photoelectron spectrum (XPS). It counts from the Fermi level. For a shift from a gas, the clean face's work function is added. A shift is this line less the other, so that a positive one is a higher binding energy. Its initial-state part is the change in the depth of the shell's Kohn–Sham level without a hole, and its final-state part is the rest, which is negative where the hole is better screened. Satellites, multiplets and vibrations are left out.", "method": "Plane-wave PAW DFT in VASP 6.6.1, in r²SCAN, RPBE and PBEsol, all on that one structure, with a cutoff of 450 eV, real-space projectors, Gaussian smearing of 0.15 eV, a Γ-centred 3×3 mesh, and the Coulomb kernel cut off across the vacuum. The PAW files are Mo_sv, O, Ta_pv and Cl_GW. Each energy is the difference of two self-consistent total energies, with and without the hole (ΔSCF). The hole is spherical and has no spin, and the rest of the core is frozen. The runs have no spin. The electron goes to the Fermi level. Our own classical correction, for a charge and its mirror image with the calculated dipole, takes out the repulsion of the hole's periodic images. Charges are Bader's, from critic2, and count the hole's own. They're only a rough guide to a shift, since a hole makes its atom's basin swell, and the border between two atoms of one element moves easily. So a species' gain of Bader electrons overstates what the hole draws from the slab, most of all where its atom is bonded to the surface. A bond here is a distance within about 0.4 Å of the sum of two covalent radii.", "scale": "The calculation gives only differences, so each functional is made to match one measured line of each element, which no shift depends on: Ta 4f7/2 at 21.6 eV from the Fermi level in tantalum (as given by the X-Ray Data Booklet); Cl 2p3/2 at 207.39 eV in HCl gas (as given by Beach, 1985); Mo 3d5/2 at 227.9 eV from the Fermi level in molybdenum (as given by the X-Ray Data Booklet); O 1s at 539.9 eV in H2O gas (as given by Ozaki et al., 2016).", "known_errors": "Our lab check was on faces of metals, clean and with atoms or small molecules. r²SCAN missed 19 measured shifts of the substrate's own top atoms by 0.07 eV on average, or 20% of their mean size (RPBE by 0.06 eV and PBEsol by 0.06 eV), and by 0.1 at most, and had the right sign in 15 of the 15 of 0.2 eV or more. It missed 34 binding energies by 0.20 eV on average, or 0.05% (RPBE by 0.26 eV and PBEsol by 0.27 eV), and by 0.7 at most. In a change of those from one species or surface to another it missed by 0.29 eV, or 23% of the changes' mean size. That met our own marks. It had no case like this one, with such a species on this sort of substrate, so these values' errors may be larger. A transition metal's own line in a compound is less sure: r²SCAN missed 6 measured shifts of Ti, Cr, Fe and Co between gases by 0.45 eV on average, or 18% (HSE06 by 0.30 eV). The scale of Ta is set in a metallic crystal, and carries over to other materials less well. On such scales r²SCAN's binding energies of gases were off from measurements by -0.1 to +0.1 eV for Sn, -1.2 to -0.3 eV for Ti, -1.1 to -0.3 eV for Cr, +0.3 to +0.4 eV for Fe and +0.2 to +0.9 eV for Co (at most 0.3%), and no other element was tested. A distance between such a line and another element's has that error too, and shifts between like compounds should be surer. On the molecules by which we chose the PAW files, r²SCAN's shifts differed on average from those of all-electron PySCF, whose whole core relaxes, by 0.19 eV for Ta (6%; 3 molecules; 0.07 eV in the final-state part alone), 0.09 eV for Cl (3%; 7 molecules; 0.03 eV in the final-state part alone), 0.17 eV for Mo (3%; 4 molecules; 0.04 eV in the final-state part alone) and 0.03 eV for O (2%; 8 molecules; 0.05 eV in the final-state part alone). In tests on Al, Cu or Ru, a line moved by 0.02 eV on average and 0.07 at most with the holes twice as far apart, at the same coverage (6 holes, in PBEsol); by 0.01 eV on average and 0.02 at most with a finer k-mesh (6 holes, in PBEsol); by 0.04 eV on average and 0.14 at most with a cutoff of 600 eV and exact projectors (6 holes, in r²SCAN). At the top of a tall species the holes' distance moved one by 0.11 eV. No thicker slab of a metal was tested. No shift of a surface species from a free molecule was checked against measurements, and such a one also has the error of the face's vacuum level. The lines are for this coverage, and include the field of the species in the other cells. In three PBEsol tests outside metals, a quarter of the coverage moved a line by 0.14 to 0.37 eV, or 14 to 27% of the species' change to the vacuum level. A line also depends on its structure: bonds 0.02 Å shorter moved one molecule's Hf 4f by 0.22 eV.", "substrate": {"about": "Its own lines are of a hole in a supercell of 64 atoms of the bulk crystal, at the slab's calculated lattice. The scales' crystals have lattices of their own, so even a pure metal's line can differ a little from the one that sets its scale.", "binding_energy_eV": {"Mo 3d5/2": {"r²SCAN": 227.9, "RPBE": 227.9, "PBEsol": 227.9}}, "clean_face's_work_function_eV": {"r²SCAN": 5.09, "RPBE": 4.9, "PBEsol": 5.16}, "work_function_with_the_species_in_r²SCAN_eV": 5.43}, "lines": [{"line": "Ta 4f7/2", "atom": "Ta1", "which_is": "Ta in Cl4Ta, bonded to 4 Cl, and to 2 O of the surface", "atoms_like_it_with_itself": 1, "bond_lengths_ang": {"Cl": [2.31, 2.38, 2.46, 2.55], "surface O": [1.97, 2.0]}, "height_over_the_clean_face's_outermost_heavy_atom_ang": 1.4, "binding_energy_eV": {"r²SCAN": 25.2, "RPBE": 24.93, "PBEsol": 24.84}, "shifts": [{"from": "free TaCl5's Ta bonded to 5 Cl", "eV": {"r²SCAN": -3.55, "RPBE": -3.47, "PBEsol": -3.25}, "initial-state_part_in_r²SCAN_eV": -0.55, "final-state_part_in_r²SCAN_eV": -3.0}], "in_r²SCAN": {"bader_charge_without_and_with_the_hole_e": [2.4, 1.94], "species'_gain_of_bader_electrons_with_the_hole": 1.2, "correction_for_the_hole's_images_already_included_eV": 0.0}}, {"line": "Cl 2p3/2", "atom": "Cl2", "which_is": "Cl, bonded to 3 Mo of the surface", "atoms_like_it_with_itself": 1, "bond_lengths_ang": {"surface Mo": [2.48, 2.58, 2.59]}, "height_over_the_clean_face's_outermost_heavy_atom_ang": 0.8, "binding_energy_eV": {"r²SCAN": 198.88, "RPBE": 198.94, "PBEsol": 199.01}, "shifts": [{"from": "free TaCl5's Cl bonded to Ta (the mean of 5 such atoms, at 205.97 eV in r²SCAN, which lie from 205.54 to 206.26)", "eV": {"r²SCAN": -1.99, "RPBE": -2.01, "PBEsol": -1.8}, "initial-state_part_in_r²SCAN_eV": 0.57, "final-state_part_in_r²SCAN_eV": -2.56}], "in_r²SCAN": {"bader_charge_without_and_with_the_hole_e": [-0.53, -0.03], "species'_gain_of_bader_electrons_with_the_hole": 0.56, "correction_for_the_hole's_images_already_included_eV": 0.0}}, {"line": "Cl 2p3/2", "atom": "Cl3", "which_is": "Cl in Cl4Ta, bonded to Ta, and to 2 Mo of the surface", "atoms_like_it_with_itself": 1, "bond_lengths_ang": {"Ta": [2.55], "surface Mo": [2.55, 2.87]}, "height_over_the_clean_face's_outermost_heavy_atom_ang": 1.2, "binding_energy_eV": {"r²SCAN": 198.95, "RPBE": 198.99, "PBEsol": 199.03}, "shifts": [{"from": "free TaCl5's Cl bonded to Ta (the mean of 5 such atoms, at 205.97 eV in r²SCAN, which lie from 205.54 to 206.26)", "eV": {"r²SCAN": -1.92, "RPBE": -1.97, "PBEsol": -1.78}, "initial-state_part_in_r²SCAN_eV": 0.49, "final-state_part_in_r²SCAN_eV": -2.41}], "in_r²SCAN": {"bader_charge_without_and_with_the_hole_e": [-0.58, -0.04], "species'_gain_of_bader_electrons_with_the_hole": 0.61, "correction_for_the_hole's_images_already_included_eV": -0.01}}, {"line": "Cl 2p3/2", "atom": "Cl4", "which_is": "Cl in Cl4Ta, bonded to Ta, and to Mo of the surface", "atoms_like_it_with_itself": 1, "bond_lengths_ang": {"Ta": [2.46], "surface Mo": [2.56]}, "height_over_the_clean_face's_outermost_heavy_atom_ang": 1.5, "binding_energy_eV": {"r²SCAN": 198.94, "RPBE": 198.97, "PBEsol": 199.0}, "shifts": [{"from": "free TaCl5's Cl bonded to Ta (the mean of 5 such atoms, at 205.97 eV in r²SCAN, which lie from 205.54 to 206.26)", "eV": {"r²SCAN": -1.93, "RPBE": -1.98, "PBEsol": -1.81}, "initial-state_part_in_r²SCAN_eV": 0.38, "final-state_part_in_r²SCAN_eV": -2.31}], "in_r²SCAN": {"bader_charge_without_and_with_the_hole_e": [-0.56, -0.01], "species'_gain_of_bader_electrons_with_the_hole": 0.63, "correction_for_the_hole's_images_already_included_eV": -0.01}}, {"line": "Cl 2p3/2", "atom": "Cl5", "which_is": "Cl in Cl4Ta, bonded to Ta", "atoms_like_it_with_itself": 2, "bond_lengths_ang": {"Ta": [2.31]}, "height_over_the_clean_face's_outermost_heavy_atom_ang": 3.7, "binding_energy_eV": {"r²SCAN": 198.4, "RPBE": 198.48, "PBEsol": 198.49}, "shifts": [{"from": "free TaCl5's Cl bonded to Ta (the mean of 5 such atoms, at 205.97 eV in r²SCAN, which lie from 205.54 to 206.26)", "eV": {"r²SCAN": -2.47, "RPBE": -2.48, "PBEsol": -2.32}, "initial-state_part_in_r²SCAN_eV": -0.63, "final-state_part_in_r²SCAN_eV": -1.84}], "in_r²SCAN": {"bader_charge_without_and_with_the_hole_e": [-0.54, 0.04], "species'_gain_of_bader_electrons_with_the_hole": 0.79, "range_of_the_like_atoms'_initial-state_shifts_from_this_one_eV": [0.0, 0.06], "correction_for_the_hole's_images_already_included_eV": -0.13}}, {"line": "Mo 3d5/2", "atom": "Mo6", "which_is": "surface Mo bonded to O and 10 Mo, and to Cl of the species", "atoms_like_it_with_itself": 4, "bond_lengths_ang": {"O": [2.06], "Mo": "2.60 to 3.23", "species Cl": [2.59]}, "height_over_the_clean_face's_outermost_heavy_atom_ang": -1.1, "binding_energy_eV": {"r²SCAN": 228.09, "RPBE": 228.05, "PBEsol": 228.05}, "shifts": [{"from": "the substrate's own line", "eV": {"r²SCAN": 0.19, "RPBE": 0.15, "PBEsol": 0.15}, "initial-state_part_in_r²SCAN_eV": 0.34, "final-state_part_in_r²SCAN_eV": -0.15}], "in_r²SCAN": {"bader_charge_without_and_with_the_hole_e": [0.51, 0.07], "range_of_the_like_atoms'_initial-state_shifts_from_this_one_eV": [-0.14, 0.07], "correction_for_the_hole's_images_already_included_eV": 0.0}}, {"line": "O 1s", "atom": "O7", "which_is": "surface O bonded to 3 Mo, and to Ta of the species", "atoms_like_it_with_itself": 2, "bond_lengths_ang": {"Mo": [2.04, 2.15, 2.19], "species Ta": [2.0]}, "height_over_the_clean_face's_outermost_heavy_atom_ang": 0.1, "binding_energy_eV": {"r²SCAN": 531.13, "RPBE": 531.17, "PBEsol": 531.4}, "in_r²SCAN": {"bader_charge_without_and_with_the_hole_e": [-1.18, -0.8], "range_of_the_like_atoms'_initial-state_shifts_from_this_one_eV": [0.0, 0.15], "correction_for_the_hole's_images_already_included_eV": 0.0}}, {"line": "Mo 3d5/2", "atom": "Mo8", "which_is": "surface Mo bonded to 2 O and 10 Mo, and to Cl of the species", "atoms_like_it_with_itself": 2, "bond_lengths_ang": {"O": [2.03, 2.07], "Mo": "2.58 to 3.19", "species Cl": [2.87]}, "height_over_the_clean_face's_outermost_heavy_atom_ang": -1.1, "binding_energy_eV": {"r²SCAN": 228.28, "RPBE": 228.24, "PBEsol": 228.23}, "shifts": [{"from": "the substrate's own line", "eV": {"r²SCAN": 0.39, "RPBE": 0.34, "PBEsol": 0.34}, "initial-state_part_in_r²SCAN_eV": 0.45, "final-state_part_in_r²SCAN_eV": -0.06}], "in_r²SCAN": {"bader_charge_without_and_with_the_hole_e": [0.67, 0.21], "range_of_the_like_atoms'_initial-state_shifts_from_this_one_eV": [0.0, 0.18], "correction_for_the_hole's_images_already_included_eV": 0.0}}], "agreement_of_the_functionals": {"shifts_whose_sign_they_agree_on": 7, "shifts_whose_sign_they_disagree_on": 0, "their_mean_span": "0.16 eV, or 9% of the shifts' mean size"}, "clean_face's_top_atoms'_binding_energies_in_r²SCAN_eV": ["O bonded to 3 Mo, 0.0 Å deep: 530.12", "Mo bonded to 2 O and 10 Mo, 1.1 Å deep: 228.29", "Mo bonded to O and 10 Mo, 1.2 Å deep: 228.05", "Mo bonded to 14 Mo, 3.4 Å deep: 228.01"], "structure": {"about": "In Å, with z along the outward normal. The atoms with lines are numbered, and the rest of the species and the slab's nearest atoms follow.", "cell_ang": [[10.891, 0.0, 0.0], [-3.63, 10.268, 0.0], [0.0, 0.0, 22.0]], "atoms": ["Ta1 0.00 0.00 0.00", "Cl2 1.96 4.10 -0.62", "Cl3 -2.38 0.91 -0.23", "Cl4 -1.07 -2.21 0.02", "Cl5 -0.50 0.13 2.25", "Mo6 2.19 5.80 -2.56", "O7 1.09 -1.06 -1.30", "Mo8 -3.99 0.53 -2.57", "Cl 2.20 0.65 0.63", "O 0.14 1.49 -1.28", "O -5.38 1.49 -1.45", "Mo 2.38 -2.02 -2.56", "O 3.70 6.63 -1.44", "O -4.58 -1.11 -1.46", "Mo 1.50 0.59 -2.61", "Mo -0.56 -1.92 -2.47", "Mo 3.21 3.18 -2.56", "Mo -1.42 0.61 -2.57", "Mo 0.52 3.15 -2.55", "Mo -0.41 5.71 -2.58", "Mo 1.31 8.31 -2.62", "O -1.81 6.64 -1.45", "Mo -4.91 -0.70 -4.78", "Mo 1.44 4.45 -4.80", "Mo -4.87 3.11 -2.59", "Mo -3.14 -2.05 -2.59", "Mo 3.26 7.02 -4.77", "Mo -3.10 1.87 -4.83", "Mo -6.84 0.71 -2.61", "O -6.20 4.06 -1.44", "Mo 5.09 5.67 -2.58", "O -0.92 4.09 -1.46", "Mo 0.51 7.00 -4.83"]}, "run_times": ["the ground state of a slab in VASP, in PBEsol and then RPBE and then r²SCAN (78 atoms): 3,192 s on 16 vCPUs (AMD EPYC).", "a core hole of a slab in VASP, in PBEsol and then RPBE and then r²SCAN, 8 runs (78 atoms): 2,218 to 6,200 s each on 16 vCPUs (AMD EPYC, Intel Xeon)."]}